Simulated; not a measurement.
{"material": "amorphous SiO₂/largely crystalline HfO₂ with an oxide layer of 75% Mo and 25% Ta", "family": "dipole layers between amorphous silica and largely crystalline hafnia", "design": {"dopant": "Ta", "codopant": "Mo", "share": 75}, "added_cations_1e14_per_cm2": {"Mo": 5.44, "Ta": 1.81}, "method": "Learned potentials made this structure. NEP89 quenched the two films, and PET-MAD relaxed them, and then, with every mass set to 25 u, melted the middle of the stack at 5000 K, held it at 3200 K for 4.5 ps, cooled it to 1400 K in 9 ps and then to 100 K, and relaxed it. r²SCAN at 500 eV (PAW, Γ point, dipole correction) then relaxed it for up to 12 steps, towards 0.12 eV/Å. Atoms tagged 0 stayed where the potentials put them, and those tagged 2 moved as one body. The undoped stacks' and crystalline oxides' values were calculated beforehand in the DFT code, with the same PAW files. A threshold shift is the vacuum step of a blank, which is the same stack with a layer of HfO₂, less this stack's.", "check_against_measurements": "This method missed its check: for six elements, differences between mean shifts were 0.32 V off, where 0.25 was allowed and predicting no change gives 0.44. That supports a large change's direction, and not its size. The other quantities are unchecked. No measured shift was compared for Mo.", "limits": "There is no silicon channel, gate metal or fixed charge, and the layer was put at the interface by hand. The potentials have no explicit long-range electrostatics. PET-MAD's energies favour large dipoles more than r²SCAN's do, so it probably exaggerates differences between layers. The slab's free faces can set its gap. The melt's height is fixed by an assumed volume for each oxide, which the added thickness mostly repeats.", "note": "This is one small glass. Its step scatters from glass to glass by 0.6 to 1.2 V, depending on the layer, so only the mean of many is a prediction. A state's shares are as the DFT code divides it among the atoms, and another division would give other shares.", "zero_of_the_shifts": "The blank only adds HfO₂ to HfO₂, which should shift nothing, yet its vacuum step lies 0.26 ± 0.05 V from that of the stack with no layer, for an unknown cause. So the zero of these shifts is unsure by about that much, and those from the blank were mostly more negative than the measured ones.", "threshold_shift_of_all_cells_V": {"mean": -0.42, "standard_error": 0.08, "cells": 127, "mean_from_the_stack_with_no_layer": -0.156}, "r2SCAN": {"vacuum_step_hafnia_less_silica_eV": -1.856, "slab_gap_eV": 2.368, "highest_filled_state_shares": {"Si": 0.0, "O": 0.95, "Hf": 0.04, "Mo": 0.0, "Ta": 0.0}, "lowest_empty_state_shares": {"Si": 0.01, "O": 0.37, "Hf": 0.02, "Mo": 0.6, "Ta": 0.0}, "threshold_shift_V": 0.383, "largest_force_left_eV_per_angstrom": 0.06, "dopants": {"Mo": {"effective_coordination_number": 4.06, "oxygen_bond_angstrom": 1.804, "share_of_its_oxygens_on_Si": 0.21, "share_of_its_oxygens_on_Hf": 0.33}, "Ta": {"effective_coordination_number": 5.5, "oxygen_bond_angstrom": 1.953, "share_of_its_oxygens_on_Si": 0.0, "share_of_its_oxygens_on_Hf": 0.8}}, "Si_O_Si_bridges": 45, "oxygens_on_one_Si": 6, "O_O_bonds": 0}, "structure_from_the_learned_potentials": {"cell_angstrom": [10.5, 10.5, 31.0], "elements": "Si Si O O O O O Si O O Si O O O Si O O O Si O O Si Si O O O O Si O O O O Si O Si O Si O Si O O O O O Si O Si Si Si O O Si Si O O O O O O Si O O O O O Si O Si Si O Si O O O O Hf O Hf Hf Hf O O O O O O Hf Hf Hf O O O Hf Hf Hf O O O O O Hf O O O O Hf Hf O O Hf O Hf O O O Hf Hf O O O Hf Hf O O Hf O Hf Hf O Hf O Hf O O O O O O O O O O O O O O Mo Mo O Ta Mo O O O Mo O O O O O O O O Ta O O O Mo O O Mo O O O O", "tags": "0001110101000000110010010001101100011110110111111000000001011011000101102221221221121121121221121121222211112222121212121211112221221111111122221111111111111111111111111111111", "positions_angstrom": [[7.484, 8.54, 6.45], [7.099, 0.85, 6.439], [1.597, 6.34, 6.108], [5.867, 0.997, 12.285], [4.521, 3.446, 10.16], [8.43, 0.277, 11.694], [4.735, 9.194, 9.117], [1.541, 8.755, 11.866], [6.748, 2.186, 5.572], [0.473, 0.73, 11.091], [2.865, 2.581, 6.575], [6.34, 3.605, 7.683], [8.898, 7.745, 6.497], [1.711, 3.65, 6.138], [1.023, 4.974, 6.75], [5.766, 0.5, 7.339], [0.475, 5.232, 12.625], [5.854, 4.002, 12.392], [5.43, 6.338, 6.214], [4.28, 2.982, 5.935], [7.108, 2.508, 10.66], [6.027, 9.98, 8.589], [9.657, 0.68, 8.269], [9.947, 3.017, 11.598], [5.428, 6.012, 7.829], [2.886, 7.628, 8.065], [1.308, 4.886, 8.352], [2.663, 9.953, 14.335], [1.716, 6.166, 10.494], [9.919, 5.189, 6.558], [6.638, 0.141, 9.883], [8.347, 4.919, 12.525], [6.574, 5.019, 8.466], [10.076, 2.051, 9.063], [5.82, 3.424, 6.142], [1.79, 2.93, 10.368], [7.044, 0.968, 11.181], [4.43, 3.301, 15.746], [1.869, 5.903, 12.106], [6.456, 7.503, 5.784], [3.646, 1.196, 10.84], [9.822, 5.176, 10.261], [7.07, 8.876, 7.998], [1.97, 7.41, 12.655], [5.984, 3.67, 10.833], [6.564, 4.949, 10.051], [9.749, 4.61, 11.78], [4.252, 1.155, 12.395], [9.754, 10.156, 10.95], [3.097, 2.569, 8.175], [2.08, 8.963, 5.979], [1.762, 10.338, 6.809], [2.645, 7.499, 6.46], [8.332, 1.097, 7.459], [2.472, 10.2, 8.253], [7.482, 9.965, 5.639], [10.321, 6.966, 8.508], [2.472, 8.895, 10.506], [4.007, 6.961, 5.771], [0.56, 5.833, 9.434], [0.032, 9.867, 17.215], [2.395, 1.121, 6.054], [9.416, 10.019, 9.365], [3.151, 5.045, 12.533], [0.201, 0.15, 7.139], [9.241, 6.435, 7.387], [7.943, 5.784, 8.079], [0.337, 2.228, 10.508], [3.154, 8.936, 8.987], [10.437, 8.781, 11.461], [3.261, 2.487, 9.827], [5.884, 4.93, 5.486], [5.653, 4.205, 23.497], [5.656, 7.705, 23.491], [8.181, 0.712, 23.692], [0.302, 7.692, 21.327], [8.178, 7.71, 23.688], [4.397, 0.705, 25.075], [0.08, 4.438, 21.383], [9.646, 4.207, 25.086], [2.927, 7.702, 23.682], [3.168, 6.535, 17.967], [8.8, 4.082, 19.408], [0.406, 0.718, 23.493], [5.76, 1.411, 17.542], [6.858, 9.563, 21.919], [4.398, 4.203, 25.08], [2.765, 2.478, 20.135], [0.22, 0.757, 21.377], [5.687, 2.457, 25.454], [9.536, 9.392, 21.709], [0.402, 4.205, 23.504], [9.647, 7.708, 25.075], [4.967, 3.188, 17.645], [5.66, 7.586, 21.383], [3.247, 2.451, 25.509], [9.583, 2.623, 21.514], [4.023, 0.825, 19.883], [0.438, 9.46, 25.438], [4.235, 6.081, 21.066], [1.815, 9.456, 23.97], [0.404, 7.704, 23.493], [2.931, 0.708, 23.684], [3.248, 9.453, 25.496], [9.604, 6.114, 21.18], [5.324, 0.706, 21.452], [5.474, 4.298, 21.148], [8.304, 6.508, 17.902], [8.497, 5.963, 25.508], [9.65, 0.709, 25.078], [5.657, 0.715, 23.495], [1.811, 2.455, 23.983], [7.541, 6.159, 14.835], [5.686, 9.456, 25.442], [4.702, 8.915, 18.791], [7.063, 5.958, 23.98], [8.035, 2.318, 20.234], [8.178, 4.208, 23.7], [2.953, 2.078, 17.823], [3.248, 5.958, 25.506], [2.712, 5.844, 19.761], [7.065, 9.46, 23.978], [1.436, 4.205, 19.872], [1.558, 5.939, 21.831], [2.839, 9.596, 19.987], [6.668, 5.859, 21.937], [4.395, 7.702, 25.07], [1.81, 5.952, 23.982], [8.499, 9.459, 25.506], [3.817, 8.108, 17.002], [0.437, 5.96, 25.454], [7.063, 2.459, 23.985], [1.606, 2.34, 21.818], [4.28, 2.645, 21.537], [9.71, 8.39, 19.465], [6.835, 2.419, 21.847], [1.588, 9.609, 21.741], [1.486, 0.776, 19.706], [2.541, 9.702, 17.871], [9.213, 0.688, 19.944], [8.499, 2.458, 25.514], [5.686, 5.957, 25.447], [0.439, 2.455, 25.457], [2.927, 4.204, 23.697], [7.078, 7.978, 20.074], [0.26, 7.23, 17.133], [9.639, 8.415, 17.53], [3.736, 4.083, 14.153], [7.818, 9.609, 18.242], [8.158, 9.475, 20.337], [7.497, 5.112, 18.529], [2.311, 4.511, 14.921], [4.354, 9.295, 21.395], [5.183, 5.295, 14.329], [6.773, 7.783, 15.426], [3.028, 8.692, 15.263], [3.958, 4.054, 19.328], [3.674, 2.483, 13.166], [5.433, 6.982, 16.358], [8.392, 8.449, 16.019], [6.715, 0.507, 19.942], [6.646, 4.335, 17.149], [7.316, 3.353, 14.642], [6.024, 10.152, 18.084], [0.333, 1.847, 17.341], [6.188, 5.744, 19.491], [6.317, 8.444, 13.96], [6.95, 4.73, 13.79], [6.358, 3.275, 19.504], [3.926, 10.49, 13.466], [1.704, 0.876, 17.237], [1.88, 7.728, 19.98], [2.089, 0.601, 15.45], [1.591, 9.798, 13.13], [5.746, 9.386, 16.419]]}, "structure_after_r2SCAN": {"cell_angstrom": [10.5, 10.5, 31.0], "elements": "Si Si O O O O O Si O O Si O O O Si O O O Si O O Si Si O O O O Si O O O O Si O Si O Si O Si O O O O O Si O Si Si Si O O Si Si O O O O O O Si O O O O O Si O Si Si O Si O O O O Hf O Hf Hf Hf O O O O O O Hf Hf Hf O O O Hf Hf Hf O O O O O Hf O O O O Hf Hf O O Hf O Hf O O O Hf Hf O O O Hf Hf O O Hf O Hf Hf O Hf O Hf O O O O O O O O O O O O O O Mo Mo O Ta Mo O O O Mo O O O O O O O O Ta O O O Mo O O Mo O O O O", "tags": "0001110101000000110010010001101100011110110111111000000001011011000101102221221221121121121221121121222211112222121212121211112221221111111122221111111111111111111111111111111", "positions_angstrom": [[7.484, 8.54, 6.45], [7.099, 0.85, 6.439], [1.597, 6.34, 6.108], [5.916, 1.036, 12.226], [4.558, 3.384, 10.181], [8.461, 0.272, 11.677], [4.735, 9.194, 9.117], [1.529, 8.744, 11.838], [6.748, 2.186, 5.572], [0.499, 0.685, 11.042], [2.865, 2.581, 6.575], [6.34, 3.605, 7.683], [8.898, 7.745, 6.497], [1.711, 3.65, 6.138], [1.023, 4.974, 6.75], [5.766, 0.5, 7.339], [0.567, 5.17, 12.582], [5.89, 3.938, 12.4], [5.43, 6.338, 6.214], [4.28, 2.982, 5.935], [7.189, 2.53, 10.623], [6.027, 9.98, 8.589], [9.657, 0.68, 8.269], [9.993, 2.973, 11.603], [5.428, 6.012, 7.829], [2.886, 7.628, 8.065], [1.308, 4.886, 8.352], [2.716, 10.014, 14.192], [1.733, 6.205, 10.462], [9.919, 5.189, 6.558], [6.662, 0.159, 9.858], [8.391, 4.934, 12.416], [6.574, 5.019, 8.466], [10.076, 2.051, 9.063], [5.82, 3.424, 6.142], [1.828, 2.89, 10.38], [7.102, 0.988, 11.137], [4.667, 3.279, 15.453], [1.92, 5.92, 12.058], [6.456, 7.503, 5.784], [3.685, 1.112, 10.717], [9.871, 5.14, 10.24], [7.07, 8.876, 7.998], [1.951, 7.412, 12.654], [6.023, 3.653, 10.827], [6.542, 4.959, 10.053], [9.818, 4.569, 11.748], [4.301, 1.132, 12.254], [9.764, 10.13, 10.924], [3.097, 2.569, 8.175], [2.08, 8.963, 5.979], [1.762, 10.338, 6.809], [2.645, 7.499, 6.46], [8.332, 1.097, 7.459], [2.472, 10.2, 8.253], [7.482, 9.965, 5.639], [10.321, 6.966, 8.508], [2.469, 8.88, 10.495], [4.007, 6.961, 5.771], [0.575, 5.842, 9.417], [0.335, 9.99, 16.865], [2.395, 1.121, 6.054], [9.415, 10.002, 9.346], [3.277, 5.132, 12.403], [0.201, 0.15, 7.139], [9.241, 6.435, 7.387], [7.943, 5.784, 8.079], [0.37, 2.196, 10.494], [3.154, 8.936, 8.987], [10.425, 8.748, 11.444], [3.288, 2.455, 9.798], [5.884, 4.93, 5.486], [5.935, 4.45, 23.145], [5.937, 7.951, 23.139], [8.463, 0.957, 23.339], [0.562, 7.911, 20.975], [8.46, 7.955, 23.336], [4.678, 0.95, 24.722], [0.362, 4.651, 21.066], [9.928, 4.453, 24.734], [3.208, 7.947, 23.33], [3.394, 6.686, 17.674], [8.991, 4.298, 18.938], [0.688, 0.963, 23.141], [6.01, 1.565, 17.214], [7.176, 9.809, 21.563], [4.68, 4.448, 24.728], [3.03, 2.709, 19.827], [0.473, 0.989, 21.033], [5.968, 2.702, 25.102], [9.824, 9.616, 21.354], [0.684, 4.451, 23.151], [9.929, 7.954, 24.723], [5.177, 3.316, 17.352], [5.938, 7.797, 21.019], [3.529, 2.696, 25.157], [9.832, 2.87, 21.116], [4.27, 1.051, 19.595], [0.72, 9.705, 25.085], [4.496, 6.307, 20.772], [2.097, 9.701, 23.618], [0.686, 7.949, 23.141], [3.212, 0.954, 23.332], [3.53, 9.698, 25.143], [9.882, 6.32, 20.839], [5.623, 0.947, 21.101], [5.744, 4.52, 20.818], [8.426, 6.76, 17.523], [8.779, 6.208, 25.156], [9.932, 0.954, 24.726], [5.939, 0.961, 23.143], [2.093, 2.701, 23.631], [7.748, 6.26, 14.655], [5.968, 9.702, 25.09], [4.985, 9.11, 18.448], [7.345, 6.203, 23.628], [8.297, 2.549, 19.83], [8.46, 4.454, 23.348], [3.167, 2.312, 17.554], [3.53, 6.203, 25.154], [2.963, 6.038, 19.484], [7.347, 9.705, 23.626], [1.684, 4.414, 19.543], [1.834, 6.165, 21.482], [3.123, 9.81, 19.697], [6.96, 6.1, 21.586], [4.677, 7.948, 24.718], [2.092, 6.198, 23.63], [8.781, 9.704, 25.154], [4.052, 8.24, 16.748], [0.719, 6.205, 25.102], [7.344, 2.704, 23.633], [1.847, 2.587, 21.481], [4.549, 2.875, 21.227], [9.96, 8.565, 19.114], [7.123, 2.655, 21.473], [1.868, 9.859, 21.408], [1.734, 0.992, 19.369], [2.808, 9.909, 17.614], [9.477, 0.909, 19.6], [8.781, 2.703, 25.162], [5.968, 6.202, 25.094], [0.72, 2.7, 25.105], [3.209, 4.45, 23.345], [7.302, 8.244, 19.66], [0.446, 7.328, 16.8], [9.882, 8.573, 17.167], [3.884, 4.073, 13.93], [8.149, 9.838, 17.866], [8.442, 9.695, 19.975], [7.662, 5.339, 18.148], [2.462, 4.405, 14.745], [4.663, 9.515, 21.058], [5.327, 5.353, 14.223], [7.033, 7.957, 15.088], [3.102, 8.76, 15.104], [4.21, 4.282, 19.05], [3.688, 2.463, 12.989], [5.64, 7.202, 15.994], [8.681, 8.621, 15.633], [6.988, 0.716, 19.571], [6.718, 4.6, 16.813], [7.521, 3.426, 14.592], [6.334, 10.315, 17.714], [0.517, 1.999, 17.132], [6.414, 5.97, 19.198], [6.609, 8.51, 13.57], [7.062, 4.782, 13.741], [6.577, 3.468, 19.14], [3.978, 10.448, 13.292], [1.912, 1.063, 17.035], [2.161, 7.95, 19.67], [2.259, 0.743, 15.254], [1.579, 9.824, 13.07], [6.096, 9.581, 16.039]]}, "run_times": ["melt and quench of 2 cells with the learned potential PET-MAD, 64 runs (175 atoms): 2,414 to 6,155 s each on 4 vCPUs (AMD EPYC, Intel Xeon).", "r²SCAN relaxation, 128 runs (175 atoms): 132 to 1,248 s each on 16 vCPUs (AMD EPYC, Intel Xeon).", "HSE06 single point, 4 runs (175 atoms): 655 to 1,782 s each on 16 vCPUs (AMD EPYC, Intel Xeon)."]}